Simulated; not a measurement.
{"formula": "ScAl3Ge3", "space_group": "R-3", "property": "electric field gradients and quadrupole couplings", "method": {"name": "r²SCAN", "program": "dft", "known_error": "In our tests on 74 crystals, 83 quadrupole couplings of various elements lay typically 10% from the measured ones, and within 25% four times in five, though small ones can be far off."}, "notes": ["The gradients are for atoms at rest. Vzz is the tensor's principal value of largest size. A coupling is the size of eQVzz/h, for the isotope's tabulated quadrupole moment Q (Stone, IAEA, INDC(NDS)-0833, 2021)."], "caution": "Some of these results are doubtful; see the notes after them.", "structure": {"cell": {"a": 7.097, "c": 19.685}, "sites": [["Sc", "6c", 0, 0, 0.1664], ["Al", "18f", 0.0007, 0.3375, 0.2875], ["Ge", "18f", -0.001, 0.3311, 0.755]], "relaxed_in": "r²SCAN", "starting_structure": "a guess, made by putting other elements into another crystal's structure, and relaxing or resizing it with learned potentials"}, "values": {"sites": {"Sc": {"Vzz_1e21_V_per_m2": 0.51, "asymmetry": 0.0, "isotope": "45Sc", "quadrupole_coupling_size_MHz": 2.69, "highest_NQR_line_MHz": 0.576}, "Al": {"Vzz_1e21_V_per_m2": -0.52, "asymmetry": 0.76, "Vzz_axis": "at 55° to its shortest bond (to Ge)", "isotope": "27Al", "quadrupole_coupling_size_MHz": 1.83, "highest_NQR_line_MHz": 0.503}, "Ge": {"Vzz_1e21_V_per_m2": 5.13, "asymmetry": 0.8, "isotope": "73Ge", "quadrupole_coupling_size_MHz": 24.3, "highest_NQR_line_MHz": 3.83}}}, "ground_state": {"method": "r²SCAN", "program": "dft", "energy_above_hull_meV_per_atom": 0, "magnetic_order": "none"}, "notes_on_the_results": {"notes": ["By Löwdin's projections, Al's p orbital along the axis of Vzz holds 0.64 electrons, and the two across it 0.63 each on average. These counts move charge from anions to cations, so they compare only between sites with like neighbours, and to about 0.03 electron. In our tests an imbalance of under 0.2 electron followed the gradient poorly.", "At Sc and Ge, a coarser mesh of k-points may change the gradient by up to a quarter, or by 0.04 × 10²¹ V/m² where it is small."]}, "run_times": {"this_property": ["r²SCAN single point with electric field gradients, 2 runs (14 atoms): 9 s (7×7×7 k-mesh) and 13 s (9×9×9 k-mesh) on 16 vCPUs (AMD EPYC).", "r²SCAN single point (14 atoms, 7×7×7 k-mesh): 14 s on 16 vCPUs (Intel Xeon).", "Together these used 9.6 vCPU-minutes."]}}